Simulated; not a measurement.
{"formula": "Y2RhIrAl4", "space_group": "Amm2", "property": "orbital make-up of the electronic states", "method": {"name": "r²SCAN, with Löwdin's projections of the states", "program": "our DFT code", "known_error": "In our tests on 61 crystals, our DFT code and VASP agreed within 0.05 eV on a centre and 1 point on a share nine times in ten, but another choice of orbitals often changes a share by 10 to 60% of itself, and typically moves a centre by 0.1 eV, or by 0.3 for an early metal's d and 0.7 for a metal's p."}, "notes": ["Our DFT code projects the states on free atoms' orbitals, made orthogonal by Löwdin's method, and our own script averages over energy, so counts and shares are approximate.", "A shell's centre is the mean energy of the middle 80% of its filled states, over all its element's atoms, and its marks are the means around their 10% and 90% points. Its count includes its share of the bonds, so a formally empty shell has one too.", "Energies are from the Fermi level, and states are counted down to −12 eV, or −17 for Y 4d and Al 3p. A shell may have gaps between its marks, so its centre is a mean and needn't be a level. Weight in a distant band can pull a mark far out, and the centre too.", "Densities of states are of both spins, and are converged to about 5%, except beside narrow peaks and in dips. Those at the Fermi level are averaged over about 0.1 eV, so beside a steep edge they take in its tail.", "The rest of the states lies in shells that aren't named, such as most elements' outer s, or in no orbital, as between the atoms. Most metals' empty p shells aren't projected on, so their neighbours' counts and shares take in part of that weight.", "The d shell of Y is wide enough to take in part of the neighbours' states, so its weight in the filled states and at the Fermi level can be too high.", "These states are calculated without spin–orbit coupling, which would split Ir 5d."], "values": {"filled_shells": {"Y 4d": {"electrons_per_atom": 2.0, "centre_eV": -2.47, "lower_mark_eV": -5.9, "upper_mark_eV": -0.3}, "Rh 4d": {"electrons_per_atom": 8.5, "centre_eV": -2.84, "lower_mark_eV": -4.4, "upper_mark_eV": -1.4}, "Ir 5d": {"electrons_per_atom": 8.2, "centre_eV": -3.02, "lower_mark_eV": -4.7, "upper_mark_eV": -1.3}, "Al 3p": {"electrons_per_atom": 2.2, "centre_eV": -2.97, "lower_mark_eV": -6.4, "upper_mark_eV": -0.5}}, "states_at_the_fermi_level_per_eV_per_atom": 0.61, "mean_states_per_eV_per_atom_in_ranges_from_the_fermi_level": {"−1.5 to 0 eV": 0.57, "−0.3 to 0 eV": 0.55, "0 to 0.3 eV": 0.6, "0 to 1.5 eV": 0.36}, "shares_at_the_fermi_level_percent": {"Al 3p": 40, "Y 4d": 33, "Ir 5d": 8, "Rh 4d": 7, "the rest": 11}, "states_at_the_fermi_level_per_eV_per_atom_of_its_element": {"Y 4d": 0.82, "Rh 4d": 0.36, "Ir 5d": 0.39, "Al 3p": 0.49}}, "structure": {"cell": {"a": 7.121, "b": 4.165, "c": 10.224}, "sites": [["Y", "2a", 0, 0, 0], ["Y", "2b", 0.5, 0, 0.1271], ["Rh", "2a", 0, 0, 0.2762], ["Ir", "2b", 0.5, 0, 0.8474], ["Al", "4c", 0.1939, 0, 0.7204], ["Al", "4c", 0.3055, 0, 0.4044]], "relaxed_in": "r²SCAN", "starting_structure": "a calculated one from the Open Quantum Materials Database"}, "ground_state": {"method": "r²SCAN", "program": "our DFT code", "energy_above_hull_meV_per_atom": 31, "magnetic_order": "none"}, "notes_on_the_results": {"notes": ["Within 1.5 eV of the Fermi level the density of states, per eV and atom and averaged over about 0.1 eV, is highest (0.70) at −1.20 eV. Within 1.5 eV of the Fermi level it is lowest (0.23) at +1.00 eV."]}, "run_times": {"this_property": ["Our DFT code, r²SCAN single point with density of states (8 atoms, 405 k-points, 2,601-point k-mesh for the density of states): 25 s on 16 vCPUs (AMD EPYC)."]}}